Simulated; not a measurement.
{"formula": "Cs2PSe5", "space_group": "P-1", "property": "surface energy and band edges", "of": {"face": "(0 0 1)", "termination": "Se, with Cs at 0.99 Å beneath it as cut"}, "method": {"name": "r²SCAN+rVV10 on a slab, with HSE06 for the band edges that are marked so", "program": "dft", "known_error": "In our tests on ten faces, ionisation energies were on average 0.4 eV off in HSE06 and 0.8 in r²SCAN, and up to 1.1 and 1.7 too low (MgO), and seven faces' affinities 0.3 and 0.4 eV off on average, and up to 0.9 and 1.2; the surface energy is untested."}, "notes": ["The band edges given are the crystal's own.", "Broken Se–Se bonds may be left dangling, and a face that rebonds can have a far lower energy and other band edges.", "The surface stress is rough: in our test on one face of a metal, it went from 0.8 to 1.9 N/m with the mesh and the thickness.", "The cut breaks 11.0 Cs–Se (3.68 to 3.91 Å) and 1.8 Se–Se (2.44 Å) bonds per nm², for the two new faces together.", "The slab is bare and stoichiometric. A learned potential (PET-OMat) chose its cut and starting positions, from which r²SCAN+rVV10 relaxed it, with its middle held. A reconstruction may have been missed.", "The remaining notes are on the crystal's structure and ground state.", "The gap in r²SCAN+rVV10 is typically 20 to 30% too narrow, by our tests."], "caution": "Some of these results are doubtful; see the notes after them.", "structure": {"cell": {"a": 7.371, "b": 7.434, "c": 10.161, "alpha": 85.92, "beta": 88.45, "gamma": 86.04}, "sites": [["Cs", "2i", 0.1954, 0.3562, 0.361], ["Cs", "2i", 0.2176, 0.7789, 0.9676], ["P", "2i", 0.2514, 0.2886, 0.7799], ["Se", "2i", 0.0198, 0.1648, 0.7061], ["Se", "2i", 0.2708, 0.276, 0.9956], ["Se", "2i", 0.3069, 0.5421, 0.6732], ["Se", "2i", 0.4006, 0.8936, 0.4586], ["Se", "2i", 0.4897, 0.908, 0.2383]], "relaxed_in": "r²SCAN+rVV10", "starting_structure": "a calculated one from the Materials Project", "slab": {"atoms": 48, "thickness_A": 30.4, "surface_cell": {"a": 7.37, "b": 7.43, "gamma": 86.0}}}, "values": {"surface_energy_J_per_m2": 0.37, "ionisation_energy_eV": 5.05, "electron_affinity_eV": 3.34, "ionisation_energy_hse06_eV": 5.41, "electron_affinity_hse06_eV": 3.08, "work_function_eV": 4.21, "gap_at_face_eV": 0.0, "tensile_surface_stress_averaged_over_directions_N_per_m": 0.0, "outer_atoms_move_out_from_slab_middle_A": {"Se": -0.53}}, "ground_state": {"method": "r²SCAN+rVV10", "program": "dft", "energy_above_hull_meV_per_atom": 1, "magnetic_order": "none"}, "notes_on_the_results": {"notes": ["Relaxing moves Se atoms by up to 1.2 Å, so the values are of a face that has rearranged, and may no longer end as it was cut.", "The face has states of its own at the Fermi level. Moments or a larger reconstruction could open a gap and lower the energy.", "HSE06 was run on a mesh that is coarse for a slab with no gap, so its band edges are less sure.", "Another cut of this face gives 0.27 J/m²."]}, "run_times": {"this_property": ["The learned potential PET-OMat, first guess at the structure, which DFT may not use (16 atoms): 9 s on 4 vCPUs (AMD EPYC).", "The learned potential PET-OMat, screening and relaxations of candidate slabs, 3 runs (at most 128 atoms): from 60 s (1 face) to 6.3 min (16 faces) on 16 vCPUs (AMD EPYC), summing to 8.9 min.", "r²SCAN+rVV10 relaxation in a fixed cell (32 atoms, 6 k-points, cell with vacuum, 7 steps): 4 s on one H100 GPU.", "r²SCAN+rVV10 relaxation in a fixed cell (32 atoms, 6 k-points, cell with vacuum, 7 steps): 54 s on 16 vCPUs (Intel Xeon).", "r²SCAN+rVV10 single point, 4 runs: from 13 s (16 atoms, 24 k-points) to 49 s (32 atoms, 6 k-points, cell with vacuum) on 4 vCPUs, summing to 2.4 min.", "r²SCAN+rVV10 relaxation in a fixed cell, 10 runs (cell with vacuum): from 69 s (32 atoms, 6 k-points, 9 steps) to 4.7 min (48 atoms, 20 k-points, 7 steps) on 16 vCPUs (Intel Xeon), summing to 22 min.", "r²SCAN+rVV10 single point, 15 runs: from 10 s (16 atoms, 3×3×3 k-mesh) to 3.5 min (48 atoms, 64 k-points, cell with vacuum) on 16 vCPUs, summing to 18 min.", "r²SCAN+rVV10 single point with band energies, 3 runs (48 atoms, cell with vacuum): from 59 s to 91 s (both of those: 6 k-points, bands at 17 k-points) on 16 vCPUs, summing to 4.0 min.", "r²SCAN+rVV10 single point with band energies, 2 runs (16 atoms, 18 k-points, bands at 1 k-point): 16 s each on 4 vCPUs (Intel Xeon).", "HSE06 single point with band energies (16 atoms, 18 k-points, bands at 4 k-points): 37 s on 32 vCPUs (Intel Xeon).", "HSE06 single point, 4 runs (32 atoms, cell with vacuum): from 77 s (4 k-points) to 2.2 min (9 k-points) on 16 vCPUs, summing to 6.4 min.", "Together these used 17 vCPU-hours and 4 s of an H100.", "These runs were for 5 cuts of its faces together."]}}